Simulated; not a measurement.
{"formula": "Ca3MoN3", "space_group": "P6_3/m", "property": "plasma frequency and Fermi velocity", "method": {"name": "r²SCAN", "program": "The DFT code and BoltzTraP2 26.3.1", "known_error": "In our tests on 28 metals, its plasma frequencies missed the measured ones by 13% in the median and were mostly too high, most of all in the magnets Fe and FeSn, at 1.7 and 2.6 times the measured."}, "notes": ["BoltzTraP2 interpolated the bands from 260 irreducible k-points. The sums over the Fermi surface are at 300 K, without spin–orbit coupling. The plasma frequency is Drude's, unscreened. All electrons are taken to have one mean free path λ, which isn't calculated. Correlations that make electrons heavier are left out.", "These are the figures of the magnetic order that is given, and can change much with that order.", "The remaining notes are on the crystal's structure and ground state.", "r²SCAN can give a metal moments that are too large, or that the real one lacks, and can choose the wrong order."], "caution": "The crystal's structure or ground state is in some doubt; see the notes after the results.", "values": {"plasma_frequency_eV": 1.14, "rms_fermi_velocity_1e5_m_per_s": 1.74, "resistivity_times_mean_free_path_1e-16_ohm_m2": 72.7, "lowest_plasma_frequency_eV": 0.98, "highest_plasma_frequency_eV": 1.39, "resistivity_times_mean_free_path_along_best_axis_1e-16_ohm_m2": 55.8, "resistivity_times_mean_free_path_along_worst_axis_1e-16_ohm_m2": 85.7, "spin_polarisation_of_current_percent": 64}, "structure": {"cell": {"a": 7.502, "c": 5.055}, "sites": [["Ca", "6h", 0.3453, 0.1072, 0.25], ["Mo", "2c", "1/3", "2/3", 0.25], ["N", "6h", 0.1231, 0.7291, 0.25]], "relaxed_in": "r²SCAN", "starting_structure": "a calculated one from the Materials Project"}, "ground_state": {"method": "r²SCAN", "program": "dft", "energy_above_hull_meV_per_atom": 66, "magnetic_order": "ferromagnetic", "kind_of_order_is_decided_in_this_method": false}, "notes_on_the_results": {"notes": ["The plasma frequency is 0.98 eV in the ab plane and 1.39 along c, with a root mean square of 1.14.", "The resistivity times λ is 85.7 × 10⁻¹⁶ Ω m² in the ab plane and 55.8 along c, with a harmonic mean of 72.7.", "The mean plasma frequency is 1.03 eV for the majority spin and 0.48 eV for the minority spin, which add in squares. In these sums the two spins have 0.21 and 0.07 states per eV and atom, with root-mean-square velocities of 1.83 and 1.45 × 10⁵ m/s. With one relaxation time, the current's spin polarisation is 64%, in favour of the majority spin.", "The remaining notes are on the crystal's structure and ground state.", "The crystal lies 66 meV per atom above another structure of this formula, one built by analogy with a form of Ca₃CrN₃, in space group Cmcm.", "The magnetic order is undecided, since no order with opposed spins was tried."]}, "run_times": {"this_property": ["r²SCAN single point with band energies, 5 runs (14 atoms, 490 k-points, spin-polarised): from 23 s (bands at 40 k-points) to 46 s (bands at 260 k-points) on 16 vCPUs (AMD EPYC), summing to 2.9 min.", "BoltzTraP2, band interpolation and Boltzmann transport, 3 runs (14 atoms): from 5 s (13 bands, 40 irreducible k-points) to 6 s (14 bands, 260 irreducible k-points) on 4 vCPUs (AMD EPYC), summing to 16 s.", "Together these used 47 vCPU-minutes."]}}